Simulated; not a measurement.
{"formula": "Ba2Zn2Sb2O", "space_group": "P6_3/mmc", "property": "lattice thermal conductivity", "of": {"temperature_K": 300}, "method": {"name": "the phonons' Boltzmann equation with three-phonon, four-phonon and isotope scattering, and wave-like tunnelling between branches, on forces from r²SCAN+rVV10", "program": "The DFT code, phono3py 4.13 and FourPhonon 1.3, with our own scripts for the force constants", "known_error": "In our test of r²SCAN near 300 K on 44 crystals that are bonded in three dimensions, it lay typically 13% above single crystals' measured values and 50% above polycrystals', and one in ten was off by a factor of 2."}, "notes": ["The crystal is taken as perfectly ordered, and any mixing of its elements on one kind of site, as in a solid solution, would usually lower the conductivity, and greatly if their masses differ widely.", "The conductivity is a mean over directions, for the perfect lattice as it is at 0 K, whether or not that survives to this temperature.", "The force constants were fitted to the forces in 56 randomly displaced supercells, with Born charges found by perturbation theory with r²SCAN.", "The strongest bonds set the cubic forces' share, which says little of a loosely held atom.", "The carriers' medians are weighted by the heat that each mode carries, and that of the free path needn't be the product of the other two. These medians follow whichever modes still carry the heat, so more scattering can raise them.", "Branches are counted from the lowest at each wavevector.", "The phonons' mesh has 507 wavevectors, and a listed mode's share of the heat is that of all its equivalent wavevectors together. The modes nearest Γ also stand for the longer waves that the mesh misses, so their shares, and those of the lowest frequencies, depend on the mesh.", "Tunnelling between branches is in the conductivity, and is left out of the shares of the heat and of the medians.", "An element's sites are numbered in the order in which the structure lists them.", "Wavevectors q are in the reciprocal axes of the conventional cell.", "The values leave out spin–orbit coupling.", "The remaining notes are on the crystal's structure and ground state.", "The gap of an oxide of Zn, Cd, In or tetravalent Sn in r²SCAN+rVV10 is often half the real one.", "With spin–orbit coupling a gap in r²SCAN+rVV10 is usually too narrow, so it needn't be nearer the real one than the gap without."], "structure": {"cell": {"a": 4.578, "c": 20.086}, "sites": [["Ba", "2a", 0, 0, 0], ["Ba", "2b", 0, 0, 0.25], ["Zn", "4f", "1/3", "2/3", 0.1493], ["Sb", "4f", "1/3", "2/3", 0.6134], ["O", "2c", "1/3", "2/3", 0.25]], "relaxed_in": "r²SCAN+rVV10", "starting_structure": "a calculated one from the Open Quantum Materials Database"}, "values": {"conductivity_W_per_m_K": 3.3, "conductivity_by_axis_W_per_m_K": {"a": 3.6, "b": 3.6, "c": 2.8}, "isotopically_pure_conductivity_W_per_m_K": 3.4, "conductivity_in_100_nm_grains_W_per_m_K": 2.4, "conductivity_by_axis_within_one_100_nm_grain_W_per_m_K": {"a": 2.7, "b": 2.7, "c": 1.9}, "frequency_below_which_heat_is_carried_in_100_nm_grains_cm-1": {"50%": 60, "90%": 118}, "percent_of_heat_by_the_lowest_three_branches_in_100_nm_grains": 36, "lattice_thermal_diffusivity_mm2_per_s": 2.2, "isochoric_heat_capacity_MJ_per_m3_K": 1.51, "heat_carriers": {"median_free_path_nm": 22, "median_speed_km_per_s": 1.9, "median_lifetime_ps": 12, "percent_of_heat_capacity_that_carries_half_the_heat": 2.5}, "frequency_below_which_heat_is_carried_cm-1": {"50%": 50, "90%": 109}, "percent_of_heat_by_frequency_cm-1": {"0 to 20": 13, "20 to 40": 27, "40 to 60": 21, "60 to 80": 20, "80 to 100": 7, "100 to 120": 6, "120 to 140": 3, "over 140": 3}, "percent_of_heat_by_branch": {"1": 17, "2": 12, "3": 18, "4": 5, "5": 9, "6": 4, "7 to 42": 35}, "modes_that_carry_the_most_heat": [{"branch": 3, "at": "q = (1/13, 0, 0)", "equivalent_wavevectors": 6, "frequency_cm-1": 26, "speed_km_per_s": 3.9, "lifetime_ps": 48, "percent_of_heat": 5.9}, {"branch": 1, "at": "q = (1/13, 0, 1/3)", "equivalent_wavevectors": 12, "frequency_cm-1": 19, "speed_km_per_s": 2.1, "lifetime_ps": 83, "percent_of_heat": 4.9}, {"branch": 3, "at": "q = (0, 0, 1/3)", "equivalent_wavevectors": 2, "frequency_cm-1": 20, "speed_km_per_s": 3.6, "lifetime_ps": 110, "percent_of_heat": 3.9}, {"branch": 5, "at": "q = (1/13, 0, 1/3)", "equivalent_wavevectors": 12, "frequency_cm-1": 34, "speed_km_per_s": 3.8, "lifetime_ps": 18, "percent_of_heat": 3.5}, {"branch": 1, "at": "q = (1/13, 0, 0)", "equivalent_wavevectors": 6, "frequency_cm-1": 14, "speed_km_per_s": 2.1, "lifetime_ps": 98, "percent_of_heat": 3.3}, {"branch": 2, "at": "q = (1/13, 0, 1/3)", "equivalent_wavevectors": 12, "frequency_cm-1": 20, "speed_km_per_s": 2.3, "lifetime_ps": 35, "percent_of_heat": 2.4}, {"branch": 9, "at": "q = (2/13, 1/13, 1/3)", "equivalent_wavevectors": 24, "frequency_cm-1": 73, "speed_km_per_s": 2.9, "lifetime_ps": 10, "percent_of_heat": 1.7}, {"branch": 3, "at": "q = (1/13, 0, 1/3)", "equivalent_wavevectors": 12, "frequency_cm-1": 29, "speed_km_per_s": 2.1, "lifetime_ps": 33, "percent_of_heat": 1.4}], "heat_capacity_weighted_anharmonic_linewidth_percent_of_frequency": 1.6, "cubic_forces_at_classical_thermal_displacements_percent_of_harmonic": 21, "four_phonon_percent_of_heat_carrying_phonons_scattering": 7, "tunnelling_percent_of_conductivity": 5}, "ground_state": {"method": "r²SCAN+rVV10", "program": "dft", "energy_above_hull_meV_per_atom": 0, "magnetic_order": "none"}, "notes_on_the_results": {"notes": ["The conductivity would be 9% higher without four-phonon scattering, and 2% lower in the relaxation-time approximation.", "Our own correction for the longest sound waves, which phono3py's mesh samples poorly, gives 10% of the conductivity.", "The grains' walls are taken to scatter every phonon. The conductivity in grains includes 0.16 W/(m K) of tunnelling, which was calculated again with the walls' scattering added to the modes' widths. The values by axis within one grain include tunnelling.", "Tunnelling isn't calculated again for the mean values without four-phonon scattering and with one isotope of each element, but is held at 0.15 W/(m K).", "By the fitted force constants, the lowest optical mode at Γ is 37 cm⁻¹, moving the atoms mostly perpendicular to c, with 38% of its kinetic energy on Ba (38% on Ba2), 32% on Sb and 27% on Zn; and the lowest mode of the waves that double the cell, at A, is 21 cm⁻¹, moving the atoms mostly perpendicular to c, with 42% of its kinetic energy on Ba (22% on Ba2 and 19% on Ba1), 36% on Sb and 20% on Zn. Under 40 cm⁻¹ the fit can be off by tens of cm⁻¹, and can hide a weak instability. A mode can be low because its atoms are heavy, so these shares needn't show which atom is held most loosely.", "A separate calculation of its harmonic spectrum, by frozen waves, found no imaginary mode at its own wavevectors."]}, "run_times": {"this_property": ["Drawing of randomly displaced supercells: 1 s on 4 vCPUs (Intel Xeon).", "r²SCAN+rVV10 single point, 60 runs: from 8 s (42 atoms, 8 k-points) to 76 s (70 atoms, 20 k-points) on 16 vCPUs, summing to 19 min.", "r²SCAN DFPT permittivity and Born charges with their ground state (14 atoms, 98 k-points, 242-point k-mesh for the density and further k-points of its own for the field's response): 2.2 min on 16 vCPUs (AMD EPYC).", "phono3py and FourPhonon, phonon Boltzmann transport with three-phonon scattering and randomly sampled four-phonon processes, after a fit of force constants to given forces (14 atoms, 507 three-phonon q-points): 1.9 min on 16 vCPUs (Intel Xeon).", "Together these used 6.3 vCPU-hours."]}}